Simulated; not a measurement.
{"formula": "Sn2IF3", "space_group": "Cmcm", "property": "surface energy and band edges", "of": {"face": "(1 7 2)", "termination": "Sn0.5I0.5 (out of Sn2IF3), with Sn1.5I0.5F3 (out of Sn2IF3) at 1.66 Å and Sn2IF3 at 3.35 Å beneath it as cut"}, "method": {"name": "r²SCAN on a slab, with HSE06 for the band edges that are marked so", "program": "dft", "known_error": "In our tests on ten faces, ionisation energies were on average 0.4 eV off in HSE06 and 0.8 in r²SCAN, and up to 1.1 and 1.7 too low (MgO), and seven faces' affinities 0.3 and 0.4 eV off on average, and up to 0.9 and 1.2; the surface energy is untested."}, "notes": ["The cut isn't flat, but goes round some atoms.", "The cut breaks 14.7 Sn–I (3.52 to 3.93 Å) and 3.7 Sn–F (2.22 to 2.36 Å) bonds per nm², for the two new faces together.", "The slab is bare and stoichiometric. A learned potential (PET-OMat) chose its cut and starting positions, from which r²SCAN relaxed it, with its middle held. A reconstruction may have been missed.", "The remaining notes are on the crystal's structure and ground state.", "The gap of a halide in r²SCAN is typically 25 to 35% too narrow, by our tests.", "With spin–orbit coupling a gap in r²SCAN is usually too narrow, so it needn't be nearer the real one than the gap without."], "caution": "Some of these results are doubtful; see the notes after them.", "values": {"surface_energy_J_per_m2": 0.14, "ionisation_energy_eV": 5.7, "electron_affinity_eV": 2.89, "ionisation_energy_hse06_eV": 5.98, "electron_affinity_hse06_eV": 2.73, "gap_at_face_eV": 2.81, "tensile_surface_stress_averaged_over_directions_N_per_m": 0.0, "outer_atoms_move_out_from_slab_middle_A": {"Sn": -0.07, "I": 0.06}}, "structure": {"cell": {"a": 4.311, "b": 14.168, "c": 9.055}, "sites": [["Sn", "8f", 0, 0.1416, 0.0382], ["I", "4c", 0, 0.4987, 0.25], ["F", "4c", 0, 0.2077, 0.25], ["F", "8f", 0, 0.2902, 0.5399]], "relaxed_in": "r²SCAN", "starting_structure": "a calculated one from the Materials Project", "slab": {"atoms": 120, "thickness_A": 17.0, "surface_cell": {"a": 12.5, "b": 13.19, "gamma": 80.8}}}, "ground_state": {"method": "r²SCAN", "program": "dft", "energy_above_hull_meV_per_atom": 0, "magnetic_order": "none"}, "notes_on_the_results": {"notes": ["The face is weakly bound and r²SCAN lacks long-range dispersion forces, so its surface energy may be too low.", "The values leave out spin–orbit coupling, which takes the crystal's gap from 2.81 to 2.69 eV, and can move both band edges.", "Another cut of this face gives 0.16 J/m²."]}, "run_times": {"this_property": ["The learned potential PET-OMat, first guess at the structure, which DFT may not use (12 atoms): 8 s on 4 vCPUs (AMD EPYC).", "The learned potential PET-OMat, screening and relaxations of candidate slabs, 3 runs (at most 128 atoms): from 56 s (1 face) to 3.9 min (14 faces) on 16 vCPUs, summing to 8.0 min.", "r²SCAN relaxation in a fixed cell, 10 runs (cell with vacuum): from 17 s (24 atoms, 8 k-points, 4 steps) to 7.4 min (120 atoms, 4 k-points, 8 steps) on 16 vCPUs (Intel Xeon), summing to 29 min.", "r²SCAN single point, 6 runs: from 27 s (12 atoms, 60 k-points) to 68 s (60 atoms, 2 k-points, cell with vacuum) on 4 vCPUs (Intel Xeon), summing to 4.0 min.", "r²SCAN single point, 12 runs (cell with vacuum): from 13 s (84 atoms, 1 k-point) to 2.7 min (84 atoms, 4 k-points) on 16 vCPUs, summing to 14 min.", "r²SCAN single point with band energies, 5 runs (cell with vacuum): from 52 s (36 atoms, 15 k-points, bands at 21 k-points) to 5.2 min (120 atoms, 4 k-points, bands at 14 k-points) on 16 vCPUs (Intel Xeon), summing to 15 min.", "r²SCAN single point with band energies, 2 runs (12 atoms, bands at 1 k-point): 16 s (45 k-points) and 20 s (48 k-points) on 4 vCPUs (Intel Xeon).", "HSE06 single point with band energies (12 atoms, 48 k-points, bands at 6 k-points): 40 s on 16 vCPUs (AMD EPYC).", "HSE06 single point, 5 runs (cell with vacuum): from 56 s (24 atoms, 6 k-points) to 3.3 min (60 atoms, 2 k-points) on 16 vCPUs (Intel Xeon), summing to 11 min.", "Together these used 21 vCPU-hours.", "These runs were for 5 cuts of its faces together."]}}